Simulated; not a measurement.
{"formula": "Mg2Pd4In3", "space_group": "P-3m1", "property": "plasma frequency and Fermi velocity", "method": {"name": "r²SCAN", "program": "The DFT code and BoltzTraP2 26.3.1", "known_error": "In our tests on 28 metals, its plasma frequencies missed the measured ones by 13% in the median and were mostly too high, most of all in the magnets Fe and FeSn, at 1.7 and 2.6 times the measured."}, "notes": ["BoltzTraP2 interpolated the bands from 1095 irreducible k-points. The sums over the Fermi surface are at 300 K, without spin–orbit coupling. The plasma frequency is Drude's, unscreened. All electrons are taken to have one mean free path λ, which isn't calculated. Correlations that make electrons heavier are left out."], "values": {"plasma_frequency_eV": 7.01, "rms_fermi_velocity_1e5_m_per_s": 9.94, "resistivity_times_mean_free_path_1e-16_ohm_m2": 10.1, "lowest_plasma_frequency_eV": 6.44, "highest_plasma_frequency_eV": 7.28, "resistivity_times_mean_free_path_along_best_axis_1e-16_ohm_m2": 9.62, "resistivity_times_mean_free_path_along_worst_axis_1e-16_ohm_m2": 11.4}, "structure": {"cell": {"a": 4.572, "c": 8.676}, "sites": [["Mg", "2d", "1/3", "2/3", 0.2093], ["Pd", "2c", 0, 0, 0.3253], ["Pd", "2d", "1/3", "2/3", 0.8951], ["In", "1a", 0, 0, 0], ["In", "2d", "1/3", "2/3", 0.5815]], "relaxed_in": "r²SCAN", "starting_structure": "a calculated one from the Alexandria database"}, "ground_state": {"method": "r²SCAN", "program": "dft", "energy_above_hull_meV_per_atom": 64, "magnetic_order": "none"}, "notes_on_the_results": {"notes": ["The plasma frequency is 7.28 eV in the ab plane and 6.44 along c, with a root mean square of 7.01. On their own k-mesh, these sums have 0.33 states per eV and atom at the Fermi level.", "The resistivity times λ is 9.62 × 10⁻¹⁶ Ω m² in the ab plane and 11.4 along c, with a harmonic mean of 10.1."]}, "run_times": {"this_property": ["r²SCAN single point with band energies (9 atoms, 375 k-points, bands at 69 k-points): 22 s on 4 vCPUs (Intel Xeon).", "r²SCAN single point with band energies, 6 runs (9 atoms, 375 k-points): from 9 s (bands at 168 k-points) to 18 s (bands at 1,095 k-points) on 16 vCPUs (AMD EPYC), summing to 82 s.", "BoltzTraP2, band interpolation and Boltzmann transport, 4 runs (9 atoms, 6 bands): from 9 s (69 irreducible k-points) to 14 s (1,095 irreducible k-points) on 4 vCPUs (AMD EPYC), summing to 48 s.", "Together these used 27 vCPU-minutes."]}}